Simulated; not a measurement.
{"formula": "Ba3IrO6", "space_group": "C2/m", "property": "surface energy and band edges", "of": {"face": "(0 0 1)", "termination": "half a plane of Ba, with O at 1.08 Å beneath it as cut"}, "method": {"name": "r²SCAN on a slab, with HSE06 for the band edges that are marked so", "program": "dft", "known_error": "Magnets with a gap are untested, and on ten faces of other crystals ionisation energies were on average 0.8 eV too low in r²SCAN and 0.4 eV off in HSE06, and up to 1.7 and 1.1 too low."}, "notes": ["The slab was started in the crystal's magnetic order, and no other was tried at the face.", "The moments are sizes, for each element's outermost atoms, however deep those lie. Each is within a sphere whose radius is about 0.4 of its atom's shortest bond, so a change in that bond at the face changes the value by that alone.", "The cut leaves half of one plane on each side, and a face that ends in a whole plane can have very different values.", "The cut breaks 15.7 Ba–O (2.55 to 2.76 Å) bonds per nm², for the two new faces together.", "The slab's atoms weren't shaken in DFT, so any distortion that orders the orbitals at the face may have been missed. In our tests with a U on six faces whose ions have a choice of orbitals, shaking lowered two surface energies, by 12 and 23%.", "The slab is bare and stoichiometric. A learned potential (PET-OMat) chose its cut and starting positions, from which r²SCAN relaxed it, with its middle held. A reconstruction may have been missed.", "The remaining notes are on the crystal's structure and ground state.", "With spin–orbit coupling a gap in r²SCAN is usually too narrow, so it needn't be nearer the real one than the gap without.", "The magnetic orders were compared without spin–orbit coupling, which is strong on Ir, and can change which is lowest.", "r²SCAN can choose the wrong magnetic order, or give one to a crystal that really has none."], "caution": "Some of these results are doubtful; see the notes after them.", "structure": {"cell": {"a": 10.491, "b": 6.075, "c": 6.324, "beta": 123.44}, "sites": [["Ba", "2a", 0, 0, 0], ["Ba", "4i", 0.2413, 0, 0.7271], ["Ir", "2d", 0, 0.5, 0.5], ["O", "4i", 0.2924, 0, 0.2045], ["O", "8j", 0.0539, 0.2756, 0.3451]], "relaxed_in": "r²SCAN", "starting_structure": "a calculated one from the Open Quantum Materials Database", "slab": {"atoms": 60, "thickness_A": 15.8, "surface_cell": {"a": 6.08, "b": 10.49, "gamma": 90.0}}}, "values": {"surface_energy_J_per_m2": 0.8, "ionisation_energy_eV": 2.45, "electron_affinity_eV": 1.64, "ionisation_energy_hse06_eV": 3.24, "electron_affinity_hse06_eV": 1.29, "gap_at_face_eV": 0.81, "tensile_surface_stress_averaged_over_directions_N_per_m": 1.6, "outer_atoms_move_out_from_slab_middle_A": {"Ba": -0.07}, "moment_within_spheres_of_topmost_atoms_μB": {"Ir": 1.1}, "their_moment_within_spheres_in_the_crystal_μB": {"Ir": 1.19}}, "ground_state": {"method": "r²SCAN", "program": "dft", "energy_above_hull_meV_per_atom": 0, "magnetic_order": "antiferromagnetic"}, "notes_on_the_results": {"notes": ["The surface stress isn't converged with thickness: a thinner slab gives 1.4 N/m.", "The values leave out spin–orbit coupling, which takes the crystal's gap from 0.81 to 0.68 eV, and can move both band edges.", "The remaining notes are on the crystal's structure and ground state.", "Without a U, the gap in r²SCAN of a compound with moments on an open d shell can be several times too narrow."]}, "run_times": {"this_property": ["The learned potential PET-OMat, first guess at the structure, which DFT may not use (20 atoms): 11 s on 4 vCPUs (AMD EPYC).", "The learned potential PET-OMat, screening and relaxations of candidate slabs, 3 runs (at most 96 atoms): from 1.9 min (1 face) to 8.6 min (13 faces) on 16 vCPUs (AMD EPYC), summing to 13 min.", "r²SCAN single point, 13 runs (spin-polarised): from 10 s (20 atoms, 105 k-points) to 11 min (100 atoms, 16 k-points, cell with vacuum) on 16 vCPUs (AMD EPYC), summing to 26 min.", "r²SCAN single point (100 atoms, 49 k-points, spin-polarised, cell with vacuum): 15 min on 32 vCPUs (AMD EPYC).", "r²SCAN relaxation in a fixed cell, 5 runs (spin-polarised, cell with vacuum): from 74 s (40 atoms, 12 k-points, 6 steps) to 4.1 min (100 atoms, 9 k-points, 8 steps) on 16 vCPUs (AMD EPYC), summing to 12 min.", "r²SCAN single point with band energies, 3 runs (spin-polarised): from 14 s (20 atoms, 75 k-points, bands at 1 k-point) to 7.4 min (100 atoms, 16 k-points, bands at 20 k-points, cell with vacuum) on 16 vCPUs (AMD EPYC), summing to 9.9 min.", "r²SCAN single point with band energies (20 atoms, 24 k-points, bands at 1 k-point, spin-polarised): 18 s on 4 vCPUs (Intel Xeon).", "HSE06 single point with band energies (20 atoms, 24 k-points, bands at 4 k-points, spin-polarised): 27 s on 16 vCPUs (AMD EPYC).", "HSE06 single point (60 atoms, 4 k-points, spin-polarised, cell with vacuum): 45 min on 32 vCPUs (AMD EPYC).", "HSE06 single point (40 atoms, 6 k-points, spin-polarised, cell with vacuum): 35 min on 16 vCPUs (AMD EPYC).", "Together these used 58 vCPU-hours.", "These runs were for 4 cuts of its faces together."]}}